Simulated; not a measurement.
{"material": "monolayer HfS₂ on Rh(111)", "family": "contacts to monolayer semiconductors", "design": {"channel": "HfS2", "contact": "Rh", "face": null}, "system": "monolayer HfS₂ on Rh(111)", "channel": "HfS₂", "contact": "Rh", "contact_structure": "fcc", "contact_face": "(111)", "method": "One unstrained sheet on a slab of the contact, relaxed in r²SCAN+rVV10 by our DFT code, with 0.1 eV of Gaussian smearing, from a structure that the learned potential PET-MAD had chosen and relaxed. The free sheet's HSE06 band edges, with spin–orbit shifts from r²SCAN in VASP, are placed by the electrostatic potential at the sheet's innermost atoms. The values are the cells' weighted mean.", "check_against_measurements": {"summary": "Against published spectra of 18 monolayers on clean conductors (such as those of Bruix et al.), hole barriers were 0.20 eV off (root mean square, and 0.64 at worst), and the change from one channel to another 0.13 eV off, while three monolayer transistors' electron barriers (Xing et al. and Liu et al.) were 0.16 to 0.63 eV under the calculated ones. The change from one contact to another is much less sure: in those spectra it was 0.23 eV off, no better than predicting no change (0.20), and in devices, mostly of thicker flakes that were calculated as one sheet, it was 0.34 eV off against 0.42, a gain that rests on one laboratory's series, with only 5 of 14 large calculated changes measured at half their size or more. One more measured contact gave no result, as its relaxation didn't settle. A later comparison, with one spectrum each of MoSSe, WSSe, PtTe₂, phosphorene, arsenene and PbI₂ (such as that of Sakano et al.), was worse: their hole barriers were 0.38 eV off (0.73 for phosphorene), and a change of channel 0.41 eV, against 0.73 for predicting none. Beyond those, only the dichalcogenides of Mo and W, PtSe₂, InSe and GaSe were compared. The other properties, the metallic compounds and most of the other contacts weren't.", "properties": {"electron barrier": {"bar": "missed, with an error of 0.23 eV in a change of contact in spectra, against 0.20 for predicting no change, though it met the bar in devices and, over all the spectra, for a change of channel", "least_change_taken_as_resolved": "0.45 eV"}, "hole barrier": {"bar": "missed, with an error of 0.23 eV in a change of contact in spectra, against 0.20 for predicting no change, though it met the bar in devices and, over all the spectra, for a change of channel", "least_change_taken_as_resolved": "0.45 eV"}}, "failed": {"a barrier's change between two contacts, against spectra": "an error in a change of 0.23 eV, against a bar of 0.40 and 0.20 for predicting no change, though it beat that against devices"}}, "limits": "This is an ideal, clean and static contact to an undoped sheet, unlike a metal that is evaporated straight onto one. The free sheet's edges are moved rigidly, which leaves out the contact's screening of the gap and the mixing of their states. Barriers read from transistors can be far lower. Only pure Fe, Co and Ni have spin, and no charge density wave is looked for, though a contact's free top layer can relax into one. The sheet can shift one thin slab's work function by up to about 0.3 eV.", "caution": "Some of these results are doubtful; see the notes after them.", "definitions": "The electron barrier is the sheet's conduction edge less the Fermi level, and the hole barrier the Fermi level less its valence edge. The spacing is between the two facing planes of atoms. The work of separation parts the two without letting either relax.", "free_sheet": {"structure": "1T", "lattice_A": [3.633, 3.633], "ionisation_energy_eV": 6.946, "electron_affinity_eV": 4.893}, "values": {"electron_barrier_eV": 0.859, "hole_barrier_eV": 1.194, "work_function_of_slab_underside_eV": 5.239, "vacuum_level_change_on_adding_sheet_eV": 0.051, "rigid_work_of_separation_J_per_m2": 2.236, "spacing_between_outer_planes_A": 2.027}, "cells": [{"contact_thickness": "4 planes", "contact_strains": [-0.0045, -0.0045], "area_A2": 80.02, "weight": 0.5, "values": {"electron_barrier_eV": 0.856, "hole_barrier_eV": 1.197, "work_function_of_slab_underside_eV": 5.211, "vacuum_level_change_on_adding_sheet_eV": 0.073, "rigid_work_of_separation_J_per_m2": 2.26, "spacing_between_outer_planes_A": 2.021}, "largest_force_eV_per_A": 0.031, "structure_from_learned_potential": {"cell_A": [[-1.817, 9.439, 0.0], [-7.266, -6.293, 0.0], [0.0, 0.0, 25.582]], "symbols": ["Hf", "S", "S", "Hf", "S", "S", "Hf", "S", "S", "Hf", "S", "S", "Hf", "S", "S", "Hf", "S", "S", "Hf", "S", "S", "Rh", "Rh", "Rh", "Rh", "Rh", "Rh", "Rh", "Rh", "Rh", "Rh", "Rh", "Rh", "Rh", "Rh", "Rh", "Rh", "Rh", "Rh", "Rh", "Rh", "Rh", "Rh", "Rh", "Rh", "Rh", "Rh", "Rh", "Rh", "Rh", "Rh", "Rh", "Rh", "Rh", "Rh", "Rh", "Rh", "Rh", "Rh", "Rh", "Rh", "Rh", "Rh", "Rh", "Rh", "Rh", "Rh", "Rh", "Rh", "Rh", "Rh", "Rh", "Rh"], "positions_A": [[-13.301, -0.865, 16.942], [-13.281, 1.21, 18.391], [-11.392, 0.081, 15.549], [-15.069, 2.27, 16.942], [-14.999, 4.265, 18.577], [-13.237, 3.413, 15.55], [-11.47, 2.234, 16.95], [-11.467, 4.295, 18.484], [-9.493, 3.277, 15.766], [-13.253, 5.432, 17.107], [-13.336, 7.54, 18.482], [-11.466, 6.46, 15.574], [-7.829, 2.263, 17.438], [-7.8, 4.491, 18.576], [-6.118, 3.191, 15.765], [-9.684, 5.419, 17.105], [-9.588, 7.534, 18.482], [-7.941, 6.437, 15.547], [-11.456, 8.522, 17.112], [-11.59, 10.613, 18.582], [-9.697, 9.752, 15.767], [-0.013, -0.003, 13.528], [-1.121, 2.411, 13.537], [-2.669, 0.226, 13.555], [-4.193, -1.938, 13.464], [-5.722, -4.115, 13.524], [-2.227, 4.84, 13.539], [-3.779, 2.669, 13.545], [-5.314, 0.477, 13.528], [-6.827, -1.699, 13.559], [-3.358, 7.266, 13.525], [-4.898, 5.101, 13.553], [-6.424, 2.916, 13.528], [-7.957, 0.716, 13.529], [-7.825, 2.259, 11.33], [-7.127, -4.76, 11.33], [-1.397, -0.645, 11.33], [-4.751, 6.616, 11.33], [-6.288, 4.437, 11.33], [-0.978, 3.953, 11.33], [-2.515, 1.775, 11.33], [-4.052, -0.403, 11.33], [-5.59, -2.582, 11.33], [-2.096, 6.374, 11.33], [-3.633, 4.195, 11.33], [-5.17, 2.017, 11.33], [-6.708, -0.161, 11.33], [-6.568, 1.372, 9.16], [-7.686, 3.792, 9.16], [-1.956, 7.906, 9.16], [-3.494, 5.728, 9.16], [-5.031, 3.55, 9.16], [-6.987, -3.227, 9.16], [-1.258, 0.888, 9.16], [-2.795, -1.291, 9.16], [-4.332, -3.469, 9.16], [-8.105, -0.807, 9.16], [-2.376, 3.308, 9.16], [-3.913, 1.13, 9.16], [-5.45, -1.049, 9.16], [-5.31, 0.484, 7.0], [-6.428, 2.904, 7.0], [-7.965, 0.726, 7.0], [-2.236, 4.841, 7.0], [-3.773, 2.662, 7.0], [-5.729, -4.115, 7.0], [-9.083, 3.146, 7.0], [-3.354, 7.261, 7.0], [-4.891, 5.083, 7.0], [-6.847, -1.694, 7.0], [-1.118, 2.42, 7.0], [-2.655, 0.242, 7.0], [-4.192, -1.936, 7.0]]}, "structure_after_dft": {"cell_A": [[-1.817, 9.439, 0.0], [-7.266, -6.293, 0.0], [0.0, 0.0, 25.582]], "symbols": ["Hf", "S", "S", "Hf", "S", "S", "Hf", "S", "S", "Hf", "S", "S", "Hf", "S", "S", "Hf", "S", "S", "Hf", "S", "S", "Rh", "Rh", "Rh", "Rh", "Rh", "Rh", "Rh", "Rh", "Rh", "Rh", "Rh", "Rh", "Rh", "Rh", "Rh", "Rh", "Rh", "Rh", "Rh", "Rh", "Rh", "Rh", "Rh", "Rh", "Rh", "Rh", "Rh", "Rh", "Rh", "Rh", "Rh", "Rh", "Rh", "Rh", "Rh", "Rh", "Rh", "Rh", "Rh", "Rh", "Rh", "Rh", "Rh", "Rh", "Rh", "Rh", "Rh", "Rh", "Rh", "Rh", "Rh", "Rh"], "positions_A": [[-13.362, -0.74, 16.347], [-13.277, 1.211, 17.923], [-11.104, -0.188, 15.434], [-14.924, 2.261, 16.346], [-15.008, 4.14, 18.44], [-13.15, 3.789, 15.433], [-11.544, 2.113, 16.349], [-11.523, 4.122, 18.368], [-9.42, 3.317, 15.771], [-13.284, 5.488, 17.292], [-13.451, 7.674, 18.37], [-11.459, 6.458, 15.658], [-7.826, 2.26, 17.489], [-7.681, 4.539, 18.441], [-6.115, 3.112, 15.77], [-9.71, 5.359, 17.294], [-9.406, 7.567, 18.37], [-8.307, 6.324, 15.432], [-11.386, 8.52, 17.301], [-11.689, 10.687, 18.444], [-9.764, 9.79, 15.771], [-0.009, 0.008, 13.535], [-1.136, 2.407, 13.544], [-2.658, 0.225, 13.602], [-4.192, -1.936, 13.899], [-5.692, -4.128, 13.569], [-2.215, 4.831, 13.543], [-3.775, 2.684, 13.547], [-5.34, 0.458, 13.569], [-6.831, -1.688, 13.605], [-3.361, 7.3, 13.569], [-4.904, 5.094, 13.603], [-6.416, 2.908, 13.534], [-7.969, 0.714, 13.535], [-7.825, 2.259, 11.37], [-7.127, -4.76, 11.37], [-1.397, -0.645, 11.37], [-4.751, 6.616, 11.37], [-6.288, 4.437, 11.37], [-0.978, 3.953, 11.37], [-2.515, 1.775, 11.37], [-4.052, -0.403, 11.37], [-5.59, -2.582, 11.37], [-2.096, 6.374, 11.37], [-3.633, 4.195, 11.37], [-5.17, 2.017, 11.37], [-6.708, -0.161, 11.37], [-6.568, 1.372, 9.208], [-7.686, 3.792, 9.208], [-1.956, 7.906, 9.208], [-3.494, 5.728, 9.208], [-5.031, 3.55, 9.208], [-6.987, -3.227, 9.208], [-1.258, 0.888, 9.208], [-2.795, -1.291, 9.208], [-4.332, -3.469, 9.208], [-8.105, -0.807, 9.208], [-2.376, 3.308, 9.208], [-3.913, 1.13, 9.208], [-5.45, -1.049, 9.208], [-5.31, 0.484, 7.056], [-6.428, 2.904, 7.056], [-7.965, 0.726, 7.056], [-2.236, 4.841, 7.056], [-3.773, 2.662, 7.056], [-5.729, -4.115, 7.056], [-9.083, 3.146, 7.056], [-3.354, 7.261, 7.056], [-4.891, 5.083, 7.056], [-6.847, -1.694, 7.056], [-1.118, 2.42, 7.056], [-2.655, 0.242, 7.056], [-4.192, -1.936, 7.056]]}}, {"contact_thickness": "5 planes", "contact_strains": [-0.0045, -0.0045], "area_A2": 80.02, "weight": 0.5, "values": {"electron_barrier_eV": 0.862, "hole_barrier_eV": 1.191, "work_function_of_slab_underside_eV": 5.267, "vacuum_level_change_on_adding_sheet_eV": 0.028, "rigid_work_of_separation_J_per_m2": 2.212, "spacing_between_outer_planes_A": 2.034}, "largest_force_eV_per_A": 0.039, "structure_from_learned_potential": {"cell_A": [[-1.817, 9.439, 0.0], [-7.266, -6.293, 0.0], [0.0, 0.0, 27.791]], "symbols": ["Hf", "S", "S", "Hf", "S", "S", "Hf", "S", "S", "Hf", "S", "S", "Hf", "S", "S", "Hf", "S", "S", "Hf", "S", "S", "Rh", "Rh", "Rh", "Rh", "Rh", "Rh", "Rh", "Rh", "Rh", "Rh", "Rh", "Rh", "Rh", "Rh", "Rh", "Rh", "Rh", "Rh", "Rh", "Rh", "Rh", "Rh", "Rh", "Rh", "Rh", "Rh", "Rh", "Rh", "Rh", "Rh", "Rh", "Rh", "Rh", "Rh", "Rh", "Rh", "Rh", "Rh", "Rh", "Rh", "Rh", "Rh", "Rh", "Rh", "Rh", "Rh", "Rh", "Rh", "Rh", "Rh", "Rh", "Rh", "Rh", "Rh", "Rh", "Rh", "Rh", "Rh", "Rh", "Rh", "Rh", "Rh", "Rh", "Rh", "Rh"], "positions_A": [[-13.166, -3.556, 19.324], [-13.069, -1.435, 20.685], [-11.425, -2.543, 17.758], [-14.939, -0.456, 19.31], [-15.075, 1.636, 20.782], [-13.183, 0.781, 17.968], [-11.284, -0.411, 19.135], [-11.219, 1.58, 20.782], [-9.451, 0.74, 17.752], [-13.13, 2.729, 19.644], [-13.098, 4.954, 20.792], [-11.417, 3.659, 17.975], [-7.686, -0.451, 19.15], [-7.685, 1.608, 20.694], [-5.708, 0.601, 17.975], [-9.472, 2.749, 19.323], [-9.548, 4.86, 20.692], [-7.682, 3.771, 17.783], [-11.333, 5.894, 19.157], [-11.316, 7.974, 20.595], [-9.429, 6.834, 17.752], [-0.007, 0.007, 15.74], [-1.125, 2.439, 15.76], [-2.65, 0.253, 15.736], [-4.184, -1.946, 15.735], [-5.719, -4.113, 15.739], [-2.237, 4.84, 15.667], [-3.766, 2.662, 15.728], [-5.323, 0.482, 15.736], [-6.852, -1.689, 15.734], [-3.357, 7.253, 15.736], [-4.87, 5.078, 15.766], [-6.434, 2.896, 15.745], [-7.979, 0.71, 15.76], [-7.825, 2.259, 13.544], [-7.127, -4.76, 13.544], [-1.397, -0.645, 13.544], [-4.751, 6.616, 13.544], [-6.288, 4.437, 13.544], [-0.978, 3.953, 13.544], [-2.515, 1.775, 13.544], [-4.052, -0.403, 13.544], [-5.59, -2.582, 13.544], [-2.096, 6.374, 13.544], [-3.633, 4.195, 13.544], [-5.17, 2.017, 13.544], [-6.708, -0.161, 13.544], [-6.568, 1.372, 11.344], [-7.686, 3.792, 11.344], [-1.956, 7.906, 11.344], [-3.494, 5.728, 11.344], [-5.031, 3.55, 11.344], [-6.987, -3.227, 11.344], [-1.258, 0.888, 11.344], [-2.795, -1.291, 11.344], [-4.332, -3.469, 11.344], [-8.105, -0.807, 11.344], [-2.376, 3.308, 11.344], [-3.913, 1.13, 11.344], [-5.45, -1.049, 11.344], [-5.31, 0.484, 9.156], [-6.428, 2.904, 9.156], [-7.965, 0.726, 9.156], [-2.236, 4.841, 9.156], [-3.773, 2.662, 9.156], [-5.729, -4.115, 9.156], [-9.083, 3.146, 9.156], [-3.354, 7.261, 9.156], [-4.891, 5.083, 9.156], [-6.847, -1.694, 9.156], [-1.118, 2.42, 9.156], [-2.655, 0.242, 9.156], [-4.192, -1.936, 9.156], [-4.052, -0.403, 7.0], [-5.17, 2.017, 7.0], [-6.708, -0.161, 7.0], [-0.978, 3.953, 7.0], [-2.515, 1.775, 7.0], [-6.288, 4.437, 7.0], [-7.825, 2.259, 7.0], [-2.096, 6.374, 7.0], [-3.633, 4.195, 7.0], [-5.59, -2.582, 7.0], [-7.127, -4.76, 7.0], [-1.397, -0.645, 7.0], [-4.751, 6.616, 7.0]]}, "structure_after_dft": {"cell_A": [[-1.817, 9.439, 0.0], [-7.266, -6.293, 0.0], [0.0, 0.0, 27.791]], "symbols": ["Hf", "S", "S", "Hf", "S", "S", "Hf", "S", "S", "Hf", "S", "S", "Hf", "S", "S", "Hf", "S", "S", "Hf", "S", "S", "Rh", "Rh", "Rh", "Rh", "Rh", "Rh", "Rh", "Rh", "Rh", "Rh", "Rh", "Rh", "Rh", "Rh", "Rh", "Rh", "Rh", "Rh", "Rh", "Rh", "Rh", "Rh", "Rh", "Rh", "Rh", "Rh", "Rh", "Rh", "Rh", "Rh", "Rh", "Rh", "Rh", "Rh", "Rh", "Rh", "Rh", "Rh", "Rh", "Rh", "Rh", "Rh", "Rh", "Rh", "Rh", "Rh", "Rh", "Rh", "Rh", "Rh", "Rh", "Rh", "Rh", "Rh", "Rh", "Rh", "Rh", "Rh", "Rh", "Rh", "Rh", "Rh", "Rh", "Rh", "Rh"], "positions_A": [[-13.209, -3.602, 19.501], [-12.895, -1.392, 20.579], [-11.804, -2.629, 17.63], [-14.87, -0.438, 19.504], [-15.189, 1.73, 20.645], [-13.25, 0.838, 17.984], [-11.15, -0.406, 18.56], [-11.233, 1.478, 20.654], [-9.381, 1.134, 17.631], [-13.137, 2.743, 19.703], [-12.99, 5.028, 20.647], [-11.427, 3.594, 17.984], [-7.776, -0.548, 18.542], [-7.753, 1.45, 20.574], [-5.644, 0.651, 17.981], [-9.512, 2.834, 19.509], [-9.678, 5.024, 20.577], [-7.688, 3.792, 17.891], [-11.402, 6.038, 18.549], [-11.316, 7.987, 20.127], [-9.147, 6.583, 17.627], [-0.003, 0.02, 15.727], [-1.13, 2.434, 15.795], [-2.641, 0.247, 15.741], [-4.194, -1.951, 15.741], [-5.709, -4.122, 15.73], [-2.235, 4.84, 16.121], [-3.734, 2.645, 15.765], [-5.32, 0.493, 15.739], [-6.85, -1.653, 15.764], [-3.387, 7.236, 15.762], [-4.872, 5.086, 15.792], [-6.444, 2.89, 15.731], [-7.97, 0.707, 15.798], [-7.825, 2.259, 13.575], [-7.127, -4.76, 13.575], [-1.397, -0.645, 13.575], [-4.751, 6.616, 13.575], [-6.288, 4.437, 13.575], [-0.978, 3.953, 13.575], [-2.515, 1.775, 13.575], [-4.052, -0.403, 13.575], [-5.59, -2.582, 13.575], [-2.096, 6.374, 13.575], [-3.633, 4.195, 13.575], [-5.17, 2.017, 13.575], [-6.708, -0.161, 13.575], [-6.568, 1.372, 11.38], [-7.686, 3.792, 11.38], [-1.956, 7.906, 11.38], [-3.494, 5.728, 11.38], [-5.031, 3.55, 11.38], [-6.987, -3.227, 11.38], [-1.258, 0.888, 11.38], [-2.795, -1.291, 11.38], [-4.332, -3.469, 11.38], [-8.105, -0.807, 11.38], [-2.376, 3.308, 11.38], [-3.913, 1.13, 11.38], [-5.45, -1.049, 11.38], [-5.31, 0.484, 9.204], [-6.428, 2.904, 9.204], [-7.965, 0.726, 9.204], [-2.236, 4.841, 9.204], [-3.773, 2.662, 9.204], [-5.729, -4.115, 9.204], [-9.083, 3.146, 9.204], [-3.354, 7.261, 9.204], [-4.891, 5.083, 9.204], [-6.847, -1.694, 9.204], [-1.118, 2.42, 9.204], [-2.655, 0.242, 9.204], [-4.192, -1.936, 9.204], [-4.052, -0.403, 7.049], [-5.17, 2.017, 7.049], [-6.708, -0.161, 7.049], [-0.978, 3.953, 7.049], [-2.515, 1.775, 7.049], [-6.288, 4.437, 7.049], [-7.825, 2.259, 7.049], [-2.096, 6.374, 7.049], [-3.633, 4.195, 7.049], [-5.59, -2.582, 7.049], [-7.127, -4.76, 7.049], [-1.397, -0.645, 7.049], [-4.751, 6.616, 7.049]]}}], "notes_on_the_results": {"notes": ["a bond in the sheet has changed by over 10%, so the barriers only say where the free sheet's edges would lie"]}, "run_times": ["starting structure from the learned potential PET-MAD, 2 runs (73 to 86 atoms): 77 to 94 s each on 16 vCPUs (AMD EPYC).", "r²SCAN+rVV10 relaxation in our DFT code, 2 runs (73 to 86 atoms): 1,571 to 3,790 s each on 16 vCPUs (AMD EPYC, Intel Xeon).", "r²SCAN+rVV10 single point in our DFT code, 2 runs (73 to 86 atoms): 135 to 278 s each on 60 vCPUs (AMD EPYC, Intel Xeon).", "r²SCAN+rVV10 single points on the whole and its two parts in our DFT code, 2 runs (73 to 86 atoms): 208 to 283 s each on 16 vCPUs (AMD EPYC)."]}